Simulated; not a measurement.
{"material": "amorphous Fe₆₃B₂₄Nb₁₃", "nominal_atomic_percent": {"B": 24.0, "Fe": 63.0, "Nb": 13.0}, "how_its_cells_were_made": "The learned potential PET-OMat-S 1.0 cooled 4 melts of about 100 atoms (starting temperature 2900 to 3100 K) at 81 to 86 K/ps, with its pressure corrected to DFT's, to 45% of their starting temperature, and then to 300 K in a few ps. VASP, in r²SCAN at one k-point, with collinear spin from a ferromagnetic start, then relaxed each glass's atoms and volume at 0 K. So fast a quench leaves more disorder than a real glass has, and the composition may really crystallise or unmix.", "cell": "Number 2 of 4. One cell's values scatter about the glass's.", "atoms_in_the_cell": {"B": 25, "Fe": 65, "Nb": 13}, "structure": {"method": "A learned potential's quench, relaxed in r²SCAN by VASP.", "cubic_cell_side_angstrom": 10.424, "positions_angstrom": {"B": [[10.12, 1.88, 5.55], [0.26, 3.62, 2.44], [0.12, 6.34, 7.41], [3.97, 4.38, 8.06], [7.77, 4.95, 1.53], [8.54, 7.37, 9.58], [1.39, 4.96, 2.57], [0.77, 5.74, 5.89], [6.39, 8.63, 4.53], [3.72, 0.55, 2.37], [5.3, 0.3, 7.86], [2.93, 2.75, 5.23], [3.24, 10.04, 5.31], [6.72, 3.27, 6.82], [7.19, 6.2, 2.67], [5.57, 10.21, 9.56], [9.91, 4.06, 9.73], [4.45, 7.89, 1.88], [7.67, 8.37, 8.24], [1.72, 1.07, 7.88], [3.04, 6.34, 0.03], [3.44, 8.39, 7.98], [7.99, 4.4, 7.12], [4.59, 4.06, 1.74], [3.75, 3.02, 0.64]], "Fe": [[10.26, 6.18, 9.47], [7.89, 9.06, 6.29], [4.21, 6.54, 8.49], [4.52, 8.25, 10.13], [6.21, 0.17, 3.3], [4.25, 9.22, 3.53], [6.91, 1.06, 0.45], [4.04, 1.28, 4.35], [6.14, 2.45, 4.68], [2.51, 5.94, 4.64], [6.27, 4.33, 2.98], [5.03, 10.07, 1.1], [6.29, 7.21, 6.44], [4.01, 8.09, 5.94], [10.11, 8.64, 0.24], [2.51, 7.58, 2.97], [6.55, 8.36, 2.36], [5.13, 2.06, 2.04], [0.58, 0.67, 1.11], [2.03, 0.04, 3.44], [7.19, 8.91, 10.38], [9.17, 5.36, 5.63], [9.93, 8.43, 8.21], [1.16, 6.8, 1.07], [5.47, 10.02, 5.76], [10.27, 9.97, 5.04], [0.24, 9.0, 2.61], [3.47, 10.25, 8.98], [8.08, 5.12, 9.9], [8.54, 10.22, 1.8], [2.67, 2.79, 8.58], [6.43, 3.55, 0.53], [8.6, 7.14, 1.43], [2.04, 7.05, 6.91], [4.67, 3.21, 6.5], [3.65, 1.09, 6.89], [6.63, 4.84, 5.4], [1.95, 7.86, 9.31], [6.1, 4.78, 8.15], [8.71, 4.26, 3.4], [4.4, 5.63, 6.27], [2.04, 5.41, 8.67], [9.86, 5.14, 1.31], [7.34, 0.0, 8.48], [7.72, 6.86, 4.48], [1.63, 1.17, 5.61], [5.52, 8.75, 8.01], [8.46, 2.97, 5.57], [1.08, 10.16, 9.37], [3.3, 5.58, 2.03], [6.69, 1.29, 6.73], [2.45, 4.27, 6.55], [4.17, 4.07, 4.15], [6.55, 6.87, 9.12], [2.85, 1.24, 0.44], [8.12, 0.68, 4.89], [9.15, 0.34, 9.94], [8.39, 6.44, 7.57], [1.81, 8.56, 4.91], [7.51, 2.12, 2.79], [8.51, 8.93, 3.82], [0.44, 2.08, 9.36], [4.16, 4.64, 10.04], [1.75, 9.53, 7.1], [10.04, 7.77, 5.9]], "Nb": [[10.41, 6.59, 3.62], [5.7, 6.14, 0.89], [8.05, 2.67, 8.7], [5.16, 2.13, 9.17], [9.75, 0.67, 7.36], [10.37, 3.91, 7.51], [2.49, 9.14, 1.09], [10.1, 1.48, 3.32], [9.07, 2.68, 0.93], [2.48, 2.64, 2.68], [5.08, 6.66, 3.85], [0.78, 3.78, 4.66], [1.57, 3.98, 0.36]]}}, "density": {"method": "The volume that VASP's r²SCAN gave after the learned potential's quench.", "known_error": "Against 31 measured amorphous metals it was 3% high on average, and its root-mean-square error in a change was 9%.", "g_per_cm3": 7.49}}